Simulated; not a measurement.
{"formula": "BiScO3", "space_group": "R3c", "property": "second-order optical susceptibility", "method": {"name": "r²SCAN perturbation theory to third order, for the electrons at low frequency with the ions held", "program": "The DFT code, with our own scripts for the figures over directions", "known_error": "In our tests on 17 crystals with gaps over 1.5 eV in r²SCAN, a main entry was typically 15% from the one measured with infrared light and at worst 3 times it, in NaNO₂, and small entries were far rougher."}, "notes": ["The response has local fields but no excitons, and keeps r²SCAN's own gap, which is about 4.1 eV on its k-mesh, though a mesh can miss the band edges.", "d is half of χ⁽²⁾, in Voigt's notation with x along a and z along c. Symmetry, and Kleinman's at low frequency, gives the entries that aren't listed, and all change sign in the inverted crystal.", "A powder's d is Kurtz and Perry's root mean square over orientations, which ignores phase matching. The largest d is a size, without its sign.", "Where a cation has a lone pair, as Pb, Bi and Sn can, r²SCAN can greatly overstate the polar distortion, as it did in PbTiO₃ and Sn₂P₂S₆.", "The tests that give the known error had no compound of Bi.", "The values leave out spin–orbit coupling.", "The remaining notes are on the crystal's structure and ground state.", "With spin–orbit coupling a gap in r²SCAN is usually too narrow, so it needn't be nearer the real one than the gap without."], "values": {"powder_d_pm_per_V": 7.63, "largest_d_with_pump_and_harmonic_polarised_alike_pm_per_V": 9.26, "light_polarised_for_that_d": "at θ = 43° from z and φ = 30° from x", "d_pm_per_V": {"d33": -7.31, "d31": -6.23, "d22": 0.14}, "refractive_indices_for_light_polarised": {"across c": 2.354, "along c": 2.284}, "miller_ratio_pm_per_V": 0.088}, "structure": {"cell": {"a": 5.756, "c": 14.423}, "sites": [["Bi", "6a", 0, 0, 0], ["Sc", "6a", 0, 0, 0.2148], ["O", "18b", 0.1013, 0.359, 0.2772]], "relaxed_in": "r²SCAN", "starting_structure": "a calculated one from the Materials Project"}, "ground_state": {"method": "r²SCAN", "program": "dft", "energy_above_hull_meV_per_atom": 27, "magnetic_order": "none"}, "notes_on_the_results": {"notes": ["Miller's ratio is the powder's d over the cube of the mean linear susceptibility. The run bounds its own numerical error at 0.01 pm/V in an entry of d.", "The remaining notes are on the crystal's structure and ground state.", "Without spin–orbit coupling, a wide gap in r²SCAN of an oxide of Bi is typically within about 10% of the measured edge of absorption."]}, "run_times": {"this_property": ["r²SCAN DFPT Raman tensors and χ⁽²⁾ with their ground state (10 atoms, 3×3×3 k-mesh, 4×4×4 k-mesh for the density and further k-points of its own for the field's response): 60 s on 16 vCPUs (Intel Xeon)."]}}